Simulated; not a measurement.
{"formula": "InSb2Se", "space_group": "Cm", "property": "Bader charges", "method": {"name": "r²SCAN+rVV10, with Bader's analysis of the density", "program": "our DFT code", "known_error": "In our tests on over 100 crystals, our DFT code's and VASP's mean charges of an element differed by 0.01 e in the median, and by about 0.3 e at most, in perchlorates, where our DFT code's match a calculation with all the electrons."}, "notes": ["Sites are numbered by element in the order of the structure's list, and are given only where an element's atoms differ by 0.05 e or more.", "A Bader charge is not an oxidation state: in a salt it's usually smaller, and in an alloy it also counts how the atoms share the space.", "Our own script averages the atoms' charges, and gives any maximum of the density on a bond between two like atoms of a non-metal or metalloid to those atoms.", "Electrons between the atoms, as in an electride, count as an atom's unless the density has a maximum there.", "The values leave out spin–orbit coupling."], "values": {"mean_charges_e": {"In": 0.71, "Sb": 0.05, "Se": -0.81}, "charges_of_unlike_sites_e": {"Sb1": -0.17, "Sb2": -0.15, "Sb3": 0.18, "Sb4": 0.33, "Se1": -0.77, "Se2": -0.84}, "mean_basin_volumes_Å3": {"In": 23.2, "Sb": 30.3, "Se": 30.8}}, "structure": {"cell": {"a": 14.335, "b": 4.212, "c": 7.913, "beta": 106.58}, "sites": [["In", "2a", 0, 0, 0], ["In", "2a", 0.2546, 0, 0.7437], ["Sb", "2a", 0.1058, 0, 0.4034], ["Sb", "2a", 0.3578, 0, 0.1379], ["Sb", "2a", 0.4933, 0, 0.4934], ["Sb", "2a", 0.7428, 0, 0.2357], ["Se", "2a", 0.6131, 0, 0.9224], ["Se", "2a", 0.8629, 0, 0.6793]], "relaxed_in": "r²SCAN+rVV10", "starting_structure": "a calculated one from the Alexandria database"}, "ground_state": {"method": "r²SCAN+rVV10", "program": "our DFT code", "energy_above_hull_meV_per_atom": 95, "magnetic_order": "none"}, "run_times": {"this_property": ["Our DFT code, r²SCAN+rVV10 single point with Bader charges (8 atoms, 432 k-points): 24 s on 16 vCPUs (AMD EPYC)."]}}